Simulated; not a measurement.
{"formula": "Zr3O3N2", "space_group": "Cmcm", "property": "point defect", "of": {"defect": "interstitial H"}, "method": {"name": "r²SCAN supercell at one k-point, searched from several starting structures in PBEsol, corrected for its size, and set against HSE06's band edges", "program": "VASP 6.6.1, with our DFT code for the band edges and the permittivity, and pydefect 0.10.1 for the correction", "known_error": "Hydrogen's levels were 0.07 eV from measured ones on average in eight semiconductors, though in wide gaps it came out deep where a shallow state is also seen; formation energies were 0.5 eV off for Schottky and Frenkel pairs, nearly all in halides, and a like calculation of neutral oxygen vacancies was 0.8 eV off."}, "notes": ["Charges from +1 to −3 were calculated, in a supercell of 80 atoms whose images lie 10.6 Å apart. There, at one mean-value k-point, away from Γ, VASP relaxed 19 defect structures with PBEsol, and then, with r²SCAN, the best at each charge that the defect held. A relaxation stops, often at its first step in the second functional, once it is predicted to gain under 4 meV more in the first or 8 meV in the second, and that gain is counted. One that runs out of steps may have up to 50 meV left. The size correction (after Kumagai and Oba) uses a static permittivity of 13 to 25 by axis.", "A charge more negative than −1 would be unusual for this defect, and isn't counted. Its last electrons may be trapped on the host's atoms beside it. Whether a charge more negative than −1 is stable isn't known, since that turns on an energy that this method can't give.", "Only its likeliest places were calculated, so a lower one may have been missed. Only the nearest neighbours are listed, so longer bonds may be left out. HSE06 often makes so wide a gap too narrow, by a few tenths of an eV or, in the widest, by over 2 eV, so levels may lie further from one edge or both than is given, and one just inside the true gap may be missed. The edges' error also passes into the formation energies of charged states, and of those with a shallow or localised carrier.", "The remaining notes are on the crystal's structure and ground state.", "The gap in r²SCAN is typically 20 to 30% too narrow, by our tests."], "caution": "Some of these results are doubtful; see the notes after them.", "structure": {"cell": {"a": 4.048, "b": 10.643, "c": 10.646}, "sites": [["Zr", "4c", 0, 0.1909, 0.25], ["Zr", "8f", 0, 0.1434, 0.5577], ["O", "4c", 0, 0.753, 0.25], ["O", "8f", 0, 0.0436, 0.1156], ["N", "8f", 0, 0.2987, 0.0789]], "relaxed_in": "r²SCAN", "starting_structure": "a calculated one from the Materials Project"}, "values": {"host_band_gap_eV": 4.08, "stable_charges": [1, -1], "further_charges_may_be_stable": true, "transition_levels": [{"charges": "+1/-1", "above_valence_band_eV": 2.8, "below_conduction_band_eV": 1.28}], "formation_energy_with_fermi_level_at_valence_band_top_eV": {"+1": -1.38, "-1": 4.22}, "formation_energy_with_fermi_level_in_mid_gap_eV": 0.66, "growth_for_these_energies": {"favours_the_defect": "most", "chemical_potentials_from_elements_at_0_K_eV": {"H": -0.71}, "in_equilibrium_with": ["H₂ gas at 1000 K and 1 bar"]}}, "ground_state": {"method": "r²SCAN", "program": "our DFT code", "energy_above_hull_meV_per_atom": 7, "magnetic_order": "none"}, "notes_on_the_results": {"notes": ["Aligned by the mean electrostatic potential, HSE06's valence-band top lies 0.53 eV below r²SCAN's, and its conduction-band bottom 0.30 eV above r²SCAN's, whose gap is 3.25 eV with the supercell's settings. Unless it is said below, a deep level stays put while those edges move, so its depth changes by that edge's shift.", "The level (+1/−1) takes more than one electron at once (negative U), and there the charge 0 lies 1.04 eV higher with its electron self-trapped (and its self-interaction taken out).", "At a charge of +1, it has 1 N at 1.05 Å. At a charge of −1, it has 2 Zr at 2.08 Å and 1 O at 2.25 Å. At a charge of −2, with one unpaired electron and 76% of the atoms' spin on four Zr, it has 2 Zr at 2.00 Å and 1 O at 2.35 Å.", "At a charge of −3 it or the atoms near it can rearrange, but the best such structure that was found misses being stable by 0.04 eV where it comes nearest: it has 2 Zr at 1.92 Å, and one O atom has moved 0.8 Å away from it.", "These further numbers aren't settled. The distortion that traps the electron costs 0.47 eV, so that its light would peak at 3.37 eV.", "These numbers aren't settled, and are only for information. With the Fermi level at the valence-band top, the formation energy came out at 8.19 eV at a charge of −2 and 12.31 eV at −3. Counted from the valence-band top, the runs put the level (−1/−2) at 3.97 eV.", "With the Fermi level at the valence-band top, the formation energy is 2.46 eV at a charge of 0. By these runs that charge is never stable.", "H₂ is taken as no richer than at 1000 K and 1 bar, and all else is at 0 K. Steam and hydrogen's other gaseous compounds are counted only as solids at 0 K, so in a crystal that hydrogen reduces easily the true formation energy is higher. With the Fermi level less than 1.38 eV above the valence-band top its energy is below zero, so it would form until it had pushed the Fermi level back.", "Another form of this crystal is 4 meV per atom lower, so this one may be unstable to a distortion that this supercell can't hold."]}, "run_times": {"this_property": ["Our DFT code, r²SCAN single point (16 atoms, 48 k-points): 5 s on 4 vCPUs (AMD EPYC 9R45).", "Our DFT code, HSE06 single point with band energies (16 atoms, 24 k-points, bands at 2 k-points): 43 s on 16 vCPUs (Intel Xeon).", "Our DFT code, r²SCAN single point with band energies (16 atoms, 96 k-points, bands at 4 k-points): 10 s on 4 vCPUs (AMD EPYC 9R45).", "Our DFT code, r²SCAN DFPT Γ-point phonons, permittivity and Born charges with their ground state (16 atoms, 48 k-points, further k-points of its own for the field's response): 45 s on 16 vCPUs (AMD EPYC).", "pydefect, finite-size charge corrections, 24 runs: 2 to 6 s each on 4 vCPUs, summing to 67 s.", "Its runs, timed or not, include those on the perfect crystal, and any on an element, but not those behind its hull of competing phases."]}}